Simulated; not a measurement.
{"series": "Cu(dmap)* → Cu* + dmap* (dmap is 1-dimethylamino-2-propoxide, C5H12NO), on the clean faces of conductors", "what_changes": "the face", "about": "These values are gathered from the members' own records, and the series may have further members that aren't given here. A pair of members is compared in the methods that have both. The methods disagree on it if two put it in opposite orders, each by more than any stated margin, and it's otherwise too close to tell if one is within that margin. Signs are counted likewise. A percentage is null where the mean size is within the margin. Agreement between methods doesn't show that they're right.", "quantities": [{"quantity": "the reaction's energy, in eV", "methods_and_checks": ["Plane-wave PAW DFT. rev-vdW-DF2 made the structures and vibrations, from starts that learned potentials proposed, and r²SCAN+rVV10, optB88-vdW and RPBE are single points on those structures. optB88-vdW is close kin to rev-vdW-DF2, so their agreement shows little, and RPBE has no dispersion, so it binds large fragments too weakly. A star marks what is adsorbed. Each fragment is alone in its cell on a clean face, where a film that grows is crowded and rough. Energies are electronic, with no zero-point energy unless they say so. Against 9 binding energies of H, O and small molecules on Ru, Rh and Ir, derived from measurements, the mean absolute error was 0.33 eV (29% of the mean size) in rev-vdW-DF2, 0.49 (43%) in r²SCAN+rVV10, 0.33 (29%) in optB88-vdW and 0.29 (25%) in RPBE. In rev-vdW-DF2, all of them were too strong. RPBE's error is mostly that of NH₃ and two alkanes, which it binds too weakly or not at all. In rev-vdW-DF2, 7 differences between them of over 0.2 eV (0.61 on average) were 25% off, and 100% had the right sign. So rev-vdW-DF2 missed our pass mark (0.2 eV and 25%, with differences under 50% off and 85% right in sign). Trends between faces are barely tested. No measured case had a halogen, a precursor or a large ligand, or was on Mo or a compound. In all 26 whole reactions that were checked against tabulated enthalpies (of metal halides, carbonyls and RuO₄), all four methods put the way from the gaseous precursor to the film too far uphill, by a mean 1.6 to 1.9 eV a molecule (47% to 57% of the mean size). Their spread doesn't show this error, and how it's shared among the steps is unknown."], "members": [{"member": "Cu(111)", "rev-vdW-DF2": 0.28, "r²SCAN+rVV10": 0.29, "optB88-vdW": 0.26, "RPBE": 0.52}, {"member": "η₂-CuAl(001)", "rev-vdW-DF2": 0.02, "r²SCAN+rVV10": 0.34, "optB88-vdW": -0.05, "RPBE": 0.25}, {"member": "θ-CuAl₂(001)", "note": "Cu* moves distant atoms of the slab by up to 0.63 Å, so its energy may include a change of the face itself.", "rev-vdW-DF2": -0.16, "r²SCAN+rVV10": -0.23, "optB88-vdW": -0.22, "RPBE": -0.05}, {"member": "θ-CuAl₂(101)", "rev-vdW-DF2": -0.17, "r²SCAN+rVV10": -0.01, "optB88-vdW": -0.21, "RPBE": -0.08}], "agreement": {"margin": 0.05, "all methods but RPBE": {"on_each_member's_sign": {"agree": 2, "disagree": 0, "too_close_to_tell": 2}, "on_each_pair's_order": {"agree": 4, "disagree": 0, "too_close_to_tell": 2}}, "all methods": {"on_each_member's_sign": {"agree": 1, "disagree": 0, "too_close_to_tell": 3}, "on_each_pair's_order": {"agree": 4, "disagree": 0, "too_close_to_tell": 2}}, "r²SCAN+rVV10 against rev-vdW-DF2": {"on_each_member's_sign": {"agree": 2, "disagree": 0, "too_close_to_tell": 2}, "on_each_pair's_order": {"agree": 4, "disagree": 0, "too_close_to_tell": 2}, "mean_difference": 0.105, "mean_absolute_difference_as_percent_of_the_mean_size": 88.9, "mean_absolute_difference_in_changes_between_members_as_percent_of_their_mean_size": 86.3}, "optB88-vdW against rev-vdW-DF2": {"on_each_member's_sign": {"agree": 3, "disagree": 0, "too_close_to_tell": 1}, "on_each_pair's_order": {"agree": 5, "disagree": 0, "too_close_to_tell": 1}, "mean_difference": -0.0475, "mean_absolute_difference_as_percent_of_the_mean_size": 30.2, "mean_absolute_difference_in_changes_between_members_as_percent_of_their_mean_size": 11.1}, "RPBE against rev-vdW-DF2": {"on_each_member's_sign": {"agree": 2, "disagree": 0, "too_close_to_tell": 2}, "on_each_pair's_order": {"agree": 5, "disagree": 0, "too_close_to_tell": 1}, "mean_difference": 0.168, "mean_absolute_difference_as_percent_of_the_mean_size": 106.3, "mean_absolute_difference_in_changes_between_members_as_percent_of_their_mean_size": 37.3}}}, {"quantity": "the barrier, as the rise from the reactants to the highest of them, the top and the products, in eV", "methods_and_checks": ["Plane-wave PAW DFT. rev-vdW-DF2 made the structures and vibrations, from starts that learned potentials proposed, and r²SCAN+rVV10, optB88-vdW and RPBE are single points on those structures. optB88-vdW is close kin to rev-vdW-DF2, so their agreement shows little, and RPBE has no dispersion, so it binds large fragments too weakly. A star marks what is adsorbed. Each fragment is alone in its cell on a clean face, where a film that grows is crowded and rough. Energies are electronic, with no zero-point energy unless they say so. Against 15 barriers of small molecules on Ru, Rh, Ir and NiAl, derived from measurements (three are those of functionals that match molecular beams, one of them RPBE), the mean absolute error was 0.41 eV (46% of the mean size) in rev-vdW-DF2, 0.50 (55%) in r²SCAN+rVV10, 0.35 (39%) in optB88-vdW and 0.16 (18%) in RPBE. On average rev-vdW-DF2 put the 7 from the gas 0.56 eV (77%) too low, the 5 splittings on the surface 0.29 eV (31%) too low and the 3 recombinations 0.28 eV (22%) too high. In rev-vdW-DF2, 29 differences between them of over 0.2 eV (0.87 on average) were 58% off, and 86% had the right sign. So rev-vdW-DF2 missed our pass mark (0.2 eV and 25%, with differences under 50% off and 85% right in sign). RPBE met it. Trends between faces are barely tested. No measured case had a halogen, a precursor or a large ligand, or was on Mo or a silicide. In all 26 whole reactions that were checked against tabulated enthalpies (of metal halides, carbonyls and RuO₄), all four methods put the way from the gaseous precursor to the film too far uphill, by a mean 1.6 to 1.9 eV a molecule (47% to 57% of the mean size). Their spread doesn't show this error, and how it's shared among the steps is unknown."], "members": [{"member": "Cu(111)", "rev-vdW-DF2": 0.6, "r²SCAN+rVV10": 0.63, "optB88-vdW": 0.57, "RPBE": 0.63}, {"member": "η₂-CuAl(001)", "note": "The top moves an atom of the slab by 0.83 Å, so it doesn't simply lie on the face as that was cut.", "rev-vdW-DF2": 0.54, "r²SCAN+rVV10": 0.78, "optB88-vdW": 0.46, "RPBE": 0.64}, {"member": "θ-CuAl₂(001)", "note": "Cu* moves distant atoms of the slab by up to 0.63 Å, so its energy may include a change of the face itself. On a rigid slab the saddle has no imaginary mode, so its lowest one is left out of the rates. The top moves an atom of the slab by 0.77 Å, so it doesn't simply lie on the face as that was cut.", "rev-vdW-DF2": 0.44, "r²SCAN+rVV10": 0.41, "optB88-vdW": 0.37, "RPBE": 0.42}, {"member": "θ-CuAl₂(101)", "rev-vdW-DF2": 0.39, "r²SCAN+rVV10": 0.52, "optB88-vdW": 0.35, "RPBE": 0.31}], "agreement": {"margin": 0.05, "all methods but RPBE": {"on_each_member's_sign": {"agree": 4, "disagree": 0}, "on_each_pair's_order": {"agree": 4, "disagree": 1, "too_close_to_tell": 1}}, "all methods": {"on_each_member's_sign": {"agree": 4, "disagree": 0}, "on_each_pair's_order": {"agree": 4, "disagree": 2}}, "r²SCAN+rVV10 against rev-vdW-DF2": {"on_each_member's_sign": {"agree": 4, "disagree": 0}, "on_each_pair's_order": {"agree": 4, "disagree": 1, "too_close_to_tell": 1}, "mean_difference": 0.0925, "mean_absolute_difference_as_percent_of_the_mean_size": 21.8, "mean_absolute_difference_in_changes_between_members_as_percent_of_their_mean_size": 124.7}, "optB88-vdW against rev-vdW-DF2": {"on_each_member's_sign": {"agree": 4, "disagree": 0}, "on_each_pair's_order": {"agree": 5, "disagree": 0, "too_close_to_tell": 1}, "mean_difference": -0.055, "mean_absolute_difference_as_percent_of_the_mean_size": 11.2, "mean_absolute_difference_in_changes_between_members_as_percent_of_their_mean_size": 24.7}, "RPBE against rev-vdW-DF2": {"on_each_member's_sign": {"agree": 4, "disagree": 0}, "on_each_pair's_order": {"agree": 4, "disagree": 0, "too_close_to_tell": 2}, "mean_difference": 0.0075, "mean_absolute_difference_as_percent_of_the_mean_size": 11.7, "mean_absolute_difference_in_changes_between_members_as_percent_of_their_mean_size": 80.8}}}]}